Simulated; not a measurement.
{"formula": "MgZn3Se4", "space_group": "P-43m", "property": "point defect", "of": {"defect": "interstitial Se"}, "method": {"name": "r²SCAN supercell at one k-point, searched from several starting structures in PBEsol, corrected for its size, and set against HSE06's band edges, with the energies of the states that are stable or nearly so from a larger supercell of 96 atoms", "program": "VASP 6.6.1, with our DFT code for the band edges and the permittivity, and pydefect 0.10.1 for the correction", "known_error": "This sort of defect wasn't checked systematically, but donors' levels deeper than 0.1 eV were 0.4 eV from measured ones on average, and anion vacancies' 0.6 eV; formation energies were 0.5 eV off for Schottky and Frenkel pairs, nearly all in halides, and a like calculation of neutral oxygen vacancies was 0.8 eV off; those tests had no larger supercell."}, "notes": ["Each charge's spin was chosen in PBEsol, at a k-point that splits degenerate levels, so a higher one may be the true one. Only its likeliest places were calculated, so a lower one may have been missed. Only the nearest neighbours are listed, so longer bonds may be left out. HSE06 often makes so wide a gap too narrow, by a few tenths of an eV or, in the widest, by over 2 eV, so levels may lie further from one edge or both than is given, and one just inside the true gap may be missed. The edges' error also passes into the formation energies of charged states, and of those with a shallow or localised carrier.", "The remaining notes are on the crystal's structure and ground state.", "The gap in r²SCAN is typically 20 to 30% too narrow, by our tests."], "caution": "Some of these results are doubtful; see the notes after them.", "structure": {"cell": {"a": 5.738}, "sites": [["Mg", "1a", 0, 0, 0], ["Zn", "3c", 0, 0.5, 0.5], ["Se", "4e", 0.2562, 0.2562, 0.2562]], "relaxed_in": "r²SCAN", "starting_structure": "an ordered model of a disordered alloy, made by putting other elements into a structure from the Materials Project or the Crystallography Open Database and relaxing it with the learned potential PET-OMat"}, "values": {"host_band_gap_eV": 2.63, "stable_charges": [2, 0], "further_charges_may_be_stable": true, "transition_levels": [{"charges": "+2/0", "above_valence_band_eV": 0.4, "below_conduction_band_eV": 2.24}], "formation_energy_with_fermi_level_at_valence_band_top_eV": {"+2": 1.21, "+1": 1.61, "0": 2.0, "-1": 4.93, "-2": 7.71}, "formation_energy_with_fermi_level_in_mid_gap_eV": 2.0, "growth_for_these_energies": {"favours_the_defect": "most", "chemical_potentials_from_elements_at_0_K_eV": {"Se": -0.03}, "in_equilibrium_with": ["the phases into which the crystal would decompose, in its place", "solid ZnSe from the Materials Project", "solid MgSe₂ from the Materials Project"]}, "opposite_growth": {"chemical_potentials_from_elements_at_0_K_eV": {"Se": -1.7}, "in_equilibrium_with": ["the phases into which the crystal would decompose, in its place", "elemental Zn", "solid MgSe from the Materials Project"], "adds_to_formation_energy_eV": 1.67}, "capture_of_a_carrier": {"charge_before": 2, "captures": "electron", "zero_phonon_line_eV": 2.23, "relaxation_energy_eV": 0.9, "mean_phonon_energy_meV": null, "huang_rhys_factor": null, "classical_barrier_to_nonradiative_capture_eV": null, "emission_peak_if_radiative_eV": 1.34, "emission_width_at_300_K_eV": 0.52}}, "ground_state": {"method": "r²SCAN", "program": "our DFT code", "energy_above_hull_meV_per_atom": 14, "magnetic_order": "none"}, "notes_on_the_results": {"notes": ["Charges from +2 to −2 were calculated, in a supercell of 48 atoms whose images lie 9.9 Å apart. There, at one mean-value k-point, away from Γ, VASP relaxed 28 defect structures with PBEsol, and then, with r²SCAN, the best at each charge that the defect held. A relaxation stops, often at its first step in the second functional, once it is predicted to gain under 4 meV more in the first or 8 meV in the second, and that gain is counted. One that runs out of steps may have up to 50 meV left. The size correction (after Kumagai and Oba) uses a static permittivity of 8.8.", "Aligned by the mean electrostatic potential, HSE06's valence-band top lies 0.34 eV below r²SCAN's, and its conduction-band bottom 0.17 eV above r²SCAN's, whose gap is 2.12 eV with the supercell's settings. Unless it is said below, a deep level stays put while those edges move, so its depth changes by that edge's shift.", "With r²SCAN, VASP also relaxed the states that are stable or nearly so in a larger supercell, of 96 atoms whose images lie 14.1 Å apart, and corrected them likewise. That changed their energies by +0.03 eV at +2, −0.01 eV at +1, 0.00 eV at 0 and +0.22 eV at −1. The results include those changes, while the structures, the relaxation that follows a capture and any other state's energy are the first cell's. Counting from the valence-band top, the first cell alone gave (+2/0) at 0.41 eV.", "The level (+2/0) takes more than one electron at once, but there the charge +1 lies 0.01 eV higher, so near that a negative U isn't shown. No negative state was found to be stable in the gap (though the crossing (0/−1) lies only 0.30 eV inside the conduction band).", "At a charge of 0, it has 1 Zn at 2.35 Å, 1 Se at 2.37 Å and 1 Mg at 2.65 Å, and one Se atom has moved 1.1 Å away from it. At a charge of +2, it has 2 Se at 2.40 Å and 1 Zn at 2.44 Å, and one Zn atom has moved 1.4 Å away from it.", "At a charge of −2 it or the atoms near it can rearrange, but the best such structure that was found misses being stable by 0.45 eV where it comes nearest: it has 3 Zn at 2.37 to 2.69 Å and 2 Mg at 2.60 Å, and 2 Se atoms have moved 0.7 Å away from it.", "These energies put the crystal 14 meV per atom above its competing phases of other formulas, which is within the functional's error, so it is taken as level with them, which narrows the chemical potentials' range or fixes them. From its element at 0 K, whatever else that would form, it costs 0.03 eV less.", "At a charge of +2 the defect can capture an electron from the conduction-band bottom, which frees 2.23 eV. The atoms then rearrange, by 49.0 amu^½ Å in mass-weighted distance, and give 0.90 eV to phonons, so the emission peaks at 1.34 eV. Of that relaxation, 0.12 eV is the correction for the cell's size, mostly for the ions' polarisation beyond it. The motion and its forces are only those within the cell. An atom moves by 1.5 Å or more, so that distance is too long if a like site lies nearer. By the forces that set off that motion, the phonons' mean energy is 20 meV, and so the Huang–Rhys factor is 45. That makes the band 0.31 eV wide at half its height in the cold, and 0.52 eV at 300 K. The two states' parabolas cross 0.50 eV up, which is the classical barrier to capture without light. Any error in HSE06's gap passes into these energies. This capture is at the level (+2/+1), 0.40 eV above the valence-band top and 2.23 eV below the conduction-band bottom. That isn't among the levels above, since the state at a charge of +1 misses being stable by 0.01 eV where it comes nearest. In that state, with one unpaired electron and 66% of the atoms' spin on two Se, it has 1 Se at 2.30 Å, 2 Zn at 2.45 to 2.65 Å and 1 Mg at 2.78 Å, and one Se atom has moved 1.3 Å away from it. One pair of parabolas doesn't describe so long a move, so the phonons' energy, the Huang–Rhys factor and the barrier can't be trusted. In our tests in GaN, this method's emission peaks were 0.15 to 0.9 eV too low.", "Another form of this crystal is 2 meV per atom lower, so this one may be unstable to a distortion that this supercell can't hold."]}, "run_times": {"this_property": ["Our DFT code, r²SCAN single point (8 atoms, 54 k-points): 3 s on 4 vCPUs (AMD EPYC 9R45).", "Our DFT code, HSE06 single point (8 atoms, 54 k-points): 18 s on 16 vCPUs (AMD EPYC).", "Our DFT code, r²SCAN single point with band energies (8 atoms, 5×5×5 k-mesh, bands at 4 k-points): 8 s on 4 vCPUs (AMD EPYC).", "Our DFT code, r²SCAN DFPT Γ-point phonons, permittivity and Born charges with their ground state (8 atoms, 5×5×5 k-mesh, further k-points of its own for the field's response): 76 s on 4 vCPUs (Intel Xeon 6975P-C).", "pydefect, finite-size charge corrections, 29 runs: 1 to 4 s each on 4 vCPUs, summing to 72 s.", "Its runs, timed or not, include those on the perfect crystal, and any on an element, but not those behind its hull of competing phases."]}}